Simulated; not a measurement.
{"material": "amorphous Zr₀.₉P₀.₁O₂.₀₅ on 4H-SiC", "family": "amorphous insulators on GaN and silicon carbide", "design": {"channel": "4H-SiC", "host": "Zr", "guest": "P", "share": 0.1, "nitrogen": 0}, "what": "one periodic stack of amorphous Zr₀.₉P₀.₁O₂.₀₅ and 4H-SiC(0001), with two interfaces", "formula": "Zr31C120H24O84P4Si120", "method": "Quenched from the melt with the learned potential PET-MAD, and partly relaxed in r²SCAN with the channel's inner planes held. The barriers use this stack's line-up, HSE06 edges for the channel, and dielectric-dependent PBE0 edges for the vibrating glass. The channel is two mirrored halves, whose backs are capped with hydrogen and face each other across a gap.", "check_against_measurements": {"summary": "Barriers for holes were compared with 18 photoemission values from three groups, mostly of simple oxides on GaN. A change of insulator within one group's values was 0.63 eV off, against 1.03 eV for predicting no change, but among the metal oxides alone it was hardly better than predicting no change. Barriers for electrons failed the same check (1.6 eV off, no better than no change), and oxynitrides, the interface's own dipole and the other properties are unchecked.", "properties": {"barrier for holes": {"bar": "missed, with an error in a change of 0.63 eV, where 0.5 was allowed and predicting no change gives 1.03", "least_change_taken_as_resolved": "0.65 eV"}}, "failed": {"barrier for electrons": "an error in a change of 1.63 eV, against a bar of 0.50 and 1.60 for predicting no change"}}, "known_limit": "Against 12 measured cases on GaN and SiC, ten of this method's conduction edges were within about 0.8 eV, as often high as low. MgO's was about 3 eV too low, and that of an oxide of Al and Ti 1.5 eV too high. So a change in the barrier for electrons between insulators was no better than predicting none.", "caveats": ["By our own rule, a cell is partly crystallised if its cations' strongest Bragg peak is over half a perfect crystal's. Glassy ones have 0.15 to 0.4 of it, and some lie between.", "The hybrid's gaps of these glasses can miss those of real films by about 2 eV either way. Silica's is 9.9 eV against a measured 8.9 (Afanas'ev and Stesmans, 2000), and MgO's barriers on GaN are 2.3 eV for holes and 0.1 for electrons, against a measured 1.2 and 2.8 (Supardan and colleagues, 2019)."], "quench_ps": 13.8, "partly_crystallised": false, "strongest_bragg_peak_of_the_cations": 0.391, "barriers_ev": {"electrons": 0.47, "holes": 2.189}, "r2scan_gap_at_one_k_point_ev": 2.631, "largest_force_left_ev_angstrom": 0.566, "structure_from_learned_potential": {"lattice_angstrom": [[9.228, 5.328, 0.0], [-9.228, 5.328, 0.0], [0.0, 0.0, 45.863]], "sites_fractional": [["Si", 0.0008, 0.5024, 0.5978], ["Si", 0.1654, 0.8347, 0.5954], ["Si", 0.0022, 0.0032, 0.5977], ["Si", 0.1718, 0.3379, 0.5961], ["Si", 0.3388, 0.6779, 0.598], ["Si", 0.3344, 0.1681, 0.5971], ["Si", 0.4975, 0.5012, 0.6003], ["Si", 0.6744, 0.8345, 0.5983], ["Si", 0.5009, 0.0018, 0.5957], ["Si", 0.6667, 0.3378, 0.5984], ["Si", 0.8349, 0.6667, 0.5984], ["Si", 0.8444, 0.1759, 0.5993], ["C", 0.1696, 0.6691, 0.584], ["C", 0.335, 0.0024, 0.5827], ["C", 0.1685, 0.1684, 0.5834], ["C", 0.3377, 0.5092, 0.5845], ["C", 0.5063, 0.8373, 0.584], ["C", 0.4996, 0.3364, 0.5846], ["C", 0.6662, 0.6648, 0.5849], ["C", 0.8366, 0.0056, 0.5848], ["C", 0.6715, 0.1707, 0.5858], ["C", 0.8337, 0.5006, 0.5835], ["C", 0.9985, 0.8352, 0.5833], ["C", 0.0039, 0.3375, 0.5835], ["Si", 0.1671, 0.6664, 0.5426], ["Si", 0.3335, 0.0007, 0.5421], ["Si", 0.1668, 0.1665, 0.5425], ["Si", 0.3347, 0.5024, 0.543], ["Si", 0.501, 0.8333, 0.5426], ["Si", 0.5001, 0.3346, 0.5431], ["Si", 0.6661, 0.6655, 0.5434], ["Si", 0.834, 0.0013, 0.5431], ["Si", 0.6682, 0.1678, 0.5433], ["Si", 0.833, 0.5001, 0.5428], ["Si", 0.9991, 0.8334, 0.5425], ["Si", 0.0, 0.3336, 0.5427], ["C", 0.1667, 0.5, 0.529], ["C", 0.3333, 0.8333, 0.529], ["C", 0.1667, 1.0, 0.529], ["C", 0.3333, 0.3333, 0.529], ["C", 0.5, 0.6667, 0.529], ["C", 0.5, 0.1667, 0.529], ["C", 0.6667, 0.5, 0.529], ["C", 0.8333, 0.8333, 0.529], ["C", 0.6667, 1.0, 0.529], ["C", 0.8333, 0.3333, 0.529], ["C", 0.0, 0.6667, 0.529], ["C", 0.0, 0.1667, 0.529], ["Si", 0.1667, 0.5, 0.4877], ["Si", 0.3333, 0.8333, 0.4877], ["Si", 0.1667, 1.0, 0.4877], ["Si", 0.3333, 0.3333, 0.4877], ["Si", 0.5, 0.6667, 0.4877], ["Si", 0.5, 0.1667, 0.4877], ["Si", 0.6667, 0.5, 0.4877], ["Si", 0.8333, 0.8333, 0.4877], ["Si", 0.6667, 1.0, 0.4877], ["Si", 0.8333, 0.3333, 0.4877], ["Si", 0.0, 0.6667, 0.4877], ["Si", 0.0, 0.1667, 0.4877], ["C", 0.1667, 0.6667, 0.474], ["C", 0.3333, 0.0, 0.474], ["C", 0.1667, 0.1667, 0.474], ["C", 0.3333, 0.5, 0.474], ["C", 0.5, 0.8333, 0.474], ["C", 0.5, 0.3333, 0.474], ["C", 0.6667, 0.6667, 0.474], ["C", 0.8333, 0.0, 0.474], ["C", 0.6667, 0.1667, 0.474], ["C", 0.8333, 0.5, 0.474], ["C", 0.0, 0.8333, 0.474], ["C", 0.0, 0.3333, 0.474], ["Si", 0.1667, 0.6667, 0.4328], ["Si", 0.3333, 0.0, 0.4328], ["Si", 0.1667, 0.1667, 0.4328], ["Si", 0.3333, 0.5, 0.4328], ["Si", 0.5, 0.8333, 0.4328], ["Si", 0.5, 0.3333, 0.4328], ["Si", 0.6667, 0.6667, 0.4328], ["Si", 0.8333, 0.0, 0.4328], ["Si", 0.6667, 0.1667, 0.4328], ["Si", 0.8333, 0.5, 0.4328], ["Si", 0.0, 0.8333, 0.4328], ["Si", 0.0, 0.3333, 0.4328], ["C", 1.0, 0.5, 0.4192], ["C", 0.1667, 0.8333, 0.4192], ["C", 0.0, 0.0, 0.4192], ["C", 0.1667, 0.3333, 0.4192], ["C", 0.3333, 0.6667, 0.4192], ["C", 0.3333, 0.1667, 0.4192], ["C", 0.5, 0.5, 0.4192], ["C", 0.6667, 0.8333, 0.4192], ["C", 0.5, 1.0, 0.4192], ["C", 0.6667, 0.3333, 0.4192], ["C", 0.8333, 0.6667, 0.4192], ["C", 0.8333, 0.1667, 0.4192], ["Si", 1.0, 0.5, 0.3779], ["Si", 0.1667, 0.8333, 0.3779], ["Si", 0.0, 0.0, 0.3779], ["Si", 0.1667, 0.3333, 0.3779], ["Si", 0.3333, 0.6667, 0.3779], ["Si", 0.3333, 0.1667, 0.3779], ["Si", 0.5, 0.5, 0.3779], ["Si", 0.6667, 0.8333, 0.3779], ["Si", 0.5, 1.0, 0.3779], ["Si", 0.6667, 0.3333, 0.3779], ["Si", 0.8333, 0.6667, 0.3779], ["Si", 0.8333, 0.1667, 0.3779], ["C", 0.1667, 0.6667, 0.3642], ["C", 0.3333, 0.0, 0.3642], ["C", 0.1667, 0.1667, 0.3642], ["C", 0.3333, 0.5, 0.3642], ["C", 0.5, 0.8333, 0.3642], ["C", 0.5, 0.3333, 0.3642], ["C", 0.6667, 0.6667, 0.3642], ["C", 0.8333, 0.0, 0.3642], ["C", 0.6667, 0.1667, 0.3642], ["C", 0.8333, 0.5, 0.3642], ["C", 0.0, 0.8333, 0.3642], ["C", 0.0, 0.3333, 0.3642], ["H", 0.1667, 0.6667, 0.3408], ["H", 0.3333, 0.0, 0.3408], ["H", 0.1667, 0.1667, 0.3408], ["H", 0.3333, 0.5, 0.3408], ["H", 0.5, 0.8333, 0.3408], ["H", 0.5, 0.3333, 0.3408], ["H", 0.6667, 0.6667, 0.3408], ["H", 0.8333, 0.0, 0.3408], ["H", 0.6667, 0.1667, 0.3408], ["H", 0.8333, 0.5, 0.3408], ["H", 0.0, 0.8333, 0.3408], ["H", 0.0, 0.3333, 0.3408], ["Si", 0.9972, 0.4972, 0.9987], ["Si", 0.1662, 0.8347, 0.0009], ["Si", 1.0, 0.0026, 0.9996], ["Si", 0.1719, 0.3344, 0.0015], ["Si", 0.3312, 0.6654, 0.0003], ["Si", 0.3304, 0.1626, 1.0], ["Si", 0.5005, 0.5046, 0.0012], ["Si", 0.6663, 0.8324, 0.0007], ["Si", 0.5003, 0.9988, 0.0002], ["Si", 0.6625, 0.3305, 0.9995], ["Si", 0.8306, 0.6611, 0.9977], ["Si", 0.8379, 0.1707, 0.9996], ["C", 0.1632, 0.6654, 0.0131], ["C", 0.3337, 0.9994, 0.0142], ["C", 0.1665, 0.1651, 0.0142], ["C", 0.3343, 0.5019, 0.0149], ["C", 0.4989, 0.8319, 0.0137], ["C", 0.4967, 0.3326, 0.0131], ["C", 0.6697, 0.6673, 0.0138], ["C", 0.8336, 0.0019, 0.0135], ["C", 0.6681, 0.1666, 0.013], ["C", 0.8317, 0.4972, 0.013], ["C", 0.9966, 0.8319, 0.0123], ["C", 0.0033, 0.3357, 0.0133], ["Si", 0.1657, 0.6661, 0.0547], ["Si", 0.3334, 1.0, 0.0551], ["Si", 0.1667, 0.1661, 0.0551], ["Si", 0.3337, 0.5005, 0.0555], ["Si", 0.4997, 0.833, 0.0549], ["Si", 0.4993, 0.3331, 0.0547], ["Si", 0.6678, 0.6669, 0.0549], ["Si", 0.8335, 0.0006, 0.0548], ["Si", 0.6671, 0.1668, 0.0546], ["Si", 0.8332, 0.4997, 0.0544], ["Si", 0.9987, 0.8328, 0.0543], ["Si", 0.0003, 0.334, 0.0548], ["C", 0.1667, 0.5, 0.0685], ["C", 0.3333, 0.8333, 0.0685], ["C", 0.1667, 1.0, 0.0685], ["C", 0.3333, 0.3333, 0.0685], ["C", 0.5, 0.6667, 0.0685], ["C", 0.5, 0.1667, 0.0685], ["C", 0.6667, 0.5, 0.0685], ["C", 0.8333, 0.8333, 0.0685], ["C", 0.6667, 1.0, 0.0685], ["C", 0.8333, 0.3333, 0.0685], ["C", 0.0, 0.6667, 0.0685], ["C", 0.0, 0.1667, 0.0685], ["Si", 0.1667, 0.5, 0.1098], ["Si", 0.3333, 0.8333, 0.1098], ["Si", 0.1667, 1.0, 0.1098], ["Si", 0.3333, 0.3333, 0.1098], ["Si", 0.5, 0.6667, 0.1098], ["Si", 0.5, 0.1667, 0.1098], ["Si", 0.6667, 0.5, 0.1098], ["Si", 0.8333, 0.8333, 0.1098], ["Si", 0.6667, 1.0, 0.1098], ["Si", 0.8333, 0.3333, 0.1098], ["Si", 0.0, 0.6667, 0.1098], ["Si", 0.0, 0.1667, 0.1098], ["C", 0.1667, 0.6667, 0.1236], ["C", 0.3333, 0.0, 0.1236], ["C", 0.1667, 0.1667, 0.1236], ["C", 0.3333, 0.5, 0.1236], ["C", 0.5, 0.8333, 0.1236], ["C", 0.5, 0.3333, 0.1236], ["C", 0.6667, 0.6667, 0.1236], ["C", 0.8333, 0.0, 0.1236], ["C", 0.6667, 0.1667, 0.1236], ["C", 0.8333, 0.5, 0.1236], ["C", 0.0, 0.8333, 0.1236], ["C", 0.0, 0.3333, 0.1236], ["Si", 0.1667, 0.6667, 0.1647], ["Si", 0.3333, 0.0, 0.1647], ["Si", 0.1667, 0.1667, 0.1647], ["Si", 0.3333, 0.5, 0.1647], ["Si", 0.5, 0.8333, 0.1647], ["Si", 0.5, 0.3333, 0.1647], ["Si", 0.6667, 0.6667, 0.1647], ["Si", 0.8333, 0.0, 0.1647], ["Si", 0.6667, 0.1667, 0.1647], ["Si", 0.8333, 0.5, 0.1647], ["Si", 0.0, 0.8333, 0.1647], ["Si", 0.0, 0.3333, 0.1647], ["C", 1.0, 0.5, 0.1783], ["C", 0.1667, 0.8333, 0.1783], ["C", 0.0, 0.0, 0.1783], ["C", 0.1667, 0.3333, 0.1783], ["C", 0.3333, 0.6667, 0.1783], ["C", 0.3333, 0.1667, 0.1783], ["C", 0.5, 0.5, 0.1783], ["C", 0.6667, 0.8333, 0.1783], ["C", 0.5, 1.0, 0.1783], ["C", 0.6667, 0.3333, 0.1783], ["C", 0.8333, 0.6667, 0.1783], ["C", 0.8333, 0.1667, 0.1783], ["Si", 1.0, 0.5, 0.2196], ["Si", 0.1667, 0.8333, 0.2196], ["Si", 0.0, 0.0, 0.2196], ["Si", 0.1667, 0.3333, 0.2196], ["Si", 0.3333, 0.6667, 0.2196], ["Si", 0.3333, 0.1667, 0.2196], ["Si", 0.5, 0.5, 0.2196], ["Si", 0.6667, 0.8333, 0.2196], ["Si", 0.5, 1.0, 0.2196], ["Si", 0.6667, 0.3333, 0.2196], ["Si", 0.8333, 0.6667, 0.2196], ["Si", 0.8333, 0.1667, 0.2196], ["C", 0.1667, 0.6667, 0.2333], ["C", 0.3333, 0.0, 0.2333], ["C", 0.1667, 0.1667, 0.2333], ["C", 0.3333, 0.5, 0.2333], ["C", 0.5, 0.8333, 0.2333], ["C", 0.5, 0.3333, 0.2333], ["C", 0.6667, 0.6667, 0.2333], ["C", 0.8333, 0.0, 0.2333], ["C", 0.6667, 0.1667, 0.2333], ["C", 0.8333, 0.5, 0.2333], ["C", 0.0, 0.8333, 0.2333], ["C", 0.0, 0.3333, 0.2333], ["H", 0.1667, 0.6667, 0.2567], ["H", 0.3333, 0.0, 0.2567], ["H", 0.1667, 0.1667, 0.2567], ["H", 0.3333, 0.5, 0.2567], ["H", 0.5, 0.8333, 0.2567], ["H", 0.5, 0.3333, 0.2567], ["H", 0.6667, 0.6667, 0.2567], ["H", 0.8333, 0.0, 0.2567], ["H", 0.6667, 0.1667, 0.2567], ["H", 0.8333, 0.5, 0.2567], ["H", 0.0, 0.8333, 0.2567], ["H", 0.0, 0.3333, 0.2567], ["O", 0.1935, 0.3366, 0.9661], ["Zr", 0.1848, 0.1921, 0.934], ["O", 0.6904, 0.8213, 0.712], ["O", 0.8898, 0.0355, 0.853], ["O", 0.473, 0.4889, 0.6363], ["O", 0.4397, 0.6619, 0.9027], ["O", 0.9682, 0.8729, 0.6873], ["O", 0.6725, 0.8382, 0.9652], ["O", 0.5598, 0.852, 0.8609], ["O", 0.2345, 0.0606, 0.9083], ["O", 0.6673, 0.4661, 0.684], ["O", 0.7496, 0.4023, 0.9116], ["Zr", 0.6056, 0.6888, 0.8717], ["Zr", 0.8098, 0.9893, 0.9384], ["O", 0.6308, 0.1131, 0.8414], ["O", 0.9716, 0.6656, 0.7938], ["O", 0.1735, 0.31, 0.8465], ["O", 0.2448, 0.7861, 0.9168], ["P", 0.4306, 0.8641, 0.655], ["Zr", 0.3782, 0.0313, 0.7146], ["O", 0.2505, 0.623, 0.8574], ["Zr", 0.3556, 0.3469, 0.7406], ["O", 0.1495, 0.8708, 0.7233], ["Zr", 0.8913, 0.8181, 0.7711], ["O", 0.4905, 0.9971, 0.9648], ["O", 0.1545, 0.2844, 0.7463], ["Zr", 0.8472, 0.5741, 0.8742], ["Zr", 0.1014, 0.4248, 0.8679], ["P", 0.9223, 0.2506, 0.6683], ["O", 0.8727, 0.1061, 0.685], ["O", 0.3712, 0.1382, 0.8191], ["O", 0.1358, 0.0168, 0.8537], ["Zr", 0.8436, 0.4276, 0.8057], ["O", 0.4575, 0.0284, 0.8963], ["O", 0.3577, 0.7106, 0.6362], ["O", 0.6873, 0.7432, 0.7785], ["O", 0.9471, 0.7532, 0.9081], ["O", 0.989, 0.4924, 0.9619], ["O", 0.8896, 0.9903, 0.7549], ["Zr", 0.4981, 0.2951, 0.6687], ["O", 0.0373, 0.9541, 0.8009], ["O", 0.8115, 0.7496, 0.8581], ["O", 0.3375, 0.92, 0.8456], ["O", 0.8749, 0.1928, 0.6357], ["P", 0.3615, 0.6898, 0.7239], ["O", 0.2043, 0.6339, 0.7334], ["O", 0.3309, 0.1579, 0.6331], ["O", 0.0106, 0.5348, 0.9016], ["O", 0.4451, 0.4328, 0.7826], ["O", 0.1492, 0.3866, 0.9136], ["Zr", 0.73, 0.0611, 0.8729], ["Zr", 0.4697, 0.6395, 0.795], ["O", 0.8551, 0.1818, 0.9636], ["Zr", 0.1449, 0.6413, 0.7744], ["O", 0.9961, 0.6564, 0.6906], ["O", 0.4361, 0.631, 0.7448], ["Zr", 0.0355, 0.6738, 0.935], ["Zr", 0.5165, 0.3624, 0.8201], ["O", 0.3778, 0.3849, 0.6944], ["O", 0.751, 0.8786, 0.8994], ["O", 0.1862, 0.3442, 0.6308], ["O", 0.5364, 0.8749, 0.7899], ["Zr", 0.3493, 0.9876, 0.9356], ["O", 0.9914, 0.4998, 0.6327], ["Zr", 0.3385, 0.5231, 0.9352], ["O", 0.0097, 0.0069, 0.6337], ["Zr", 0.4954, 0.0356, 0.8086], ["O", 0.4704, 0.3134, 0.8627], ["Zr", 0.7664, 0.8958, 0.6739], ["Zr", 0.1558, 0.9797, 0.6564], ["O", 0.9627, 0.4266, 0.7695], ["Zr", 0.6171, 0.4591, 0.9356], ["Zr", 0.6606, 0.9035, 0.7493], ["O", 0.5083, 0.5249, 0.9655], ["O", 0.3143, 0.1401, 0.9639], ["O", 0.8394, 0.3229, 0.6783], ["O", 0.8398, 0.6586, 0.6335], ["O", 0.0815, 0.3483, 0.6771], ["O", 0.3236, 0.8775, 0.6749], ["O", 0.5421, 0.165, 0.6917], ["O", 0.0359, 0.7195, 0.8555], ["O", 0.0024, 0.0211, 0.9637], ["Zr", 0.9452, 0.2228, 0.7576], ["O", 0.826, 0.6399, 0.9616], ["O", 0.3223, 0.6509, 0.965], ["Zr", 0.8435, 0.5102, 0.6614], ["O", 0.2813, 0.1084, 0.6876], ["O", 0.658, 0.3418, 0.634], ["O", 0.5625, 0.8893, 0.6715], ["O", 0.3846, 0.181, 0.7432], ["O", 0.8941, 0.2711, 0.882], ["O", 0.167, 0.8382, 0.9647], ["Zr", 0.3565, 0.1075, 0.8683], ["Zr", 0.9619, 0.9171, 0.8829], ["O", 0.6296, 0.2717, 0.7968], ["O", 0.3563, 0.6366, 0.6931], ["O", 0.9983, 0.0861, 0.9111], ["O", 0.4453, 0.8581, 0.7282], ["O", 0.3944, 0.3619, 0.9233], ["O", 0.262, 0.5807, 0.7952], ["O", 0.2614, 0.8511, 0.7904], ["O", 0.4834, 0.9871, 0.6317], ["O", 0.9438, 0.1928, 0.7991], ["O", 0.6618, 0.5714, 0.8981], ["P", 0.0017, 0.7775, 0.7089], ["O", 0.7249, 0.0997, 0.9171], ["Zr", 0.3006, 0.4652, 0.6643], ["Zr", 0.8767, 0.3232, 0.9241], ["Zr", 0.1333, 0.8538, 0.8233], ["O", 0.7324, 0.1126, 0.7481], ["O", 0.5176, 0.5767, 0.8331], ["O", 0.1646, 0.8388, 0.6305], ["O", 0.7312, 0.4843, 0.8354], ["Zr", 0.0497, 0.1313, 0.8251], ["O", 0.6494, 0.328, 0.9641], ["Zr", 0.3635, 0.7949, 0.8794], ["O", 0.6935, 0.8316, 0.6331], ["O", 0.8897, 0.7158, 0.7336], ["O", 0.9641, 0.4359, 0.8368]]}, "structure_after_r2scan": {"lattice_angstrom": [[9.228, 5.328, 0.0], [-9.228, 5.328, 0.0], [0.0, 0.0, 45.863]], "sites_fractional": [["Si", 0.9989, 0.5017, 0.598], ["Si", 0.1638, 0.8343, 0.5954], ["Si", 0.0009, 0.003, 0.5972], ["Si", 0.1693, 0.3371, 0.5961], ["Si", 0.3361, 0.6764, 0.5976], ["Si", 0.3332, 0.1671, 0.5966], ["Si", 0.4948, 0.4999, 0.6004], ["Si", 0.6724, 0.8346, 0.598], ["Si", 0.4999, 0.0004, 0.5959], ["Si", 0.6644, 0.3369, 0.5983], ["Si", 0.8335, 0.6665, 0.5983], ["Si", 0.8416, 0.1746, 0.5988], ["C", 0.1675, 0.6684, 0.584], ["C", 0.3343, 0.0013, 0.5828], ["C", 0.1676, 0.1685, 0.5833], ["C", 0.3355, 0.5081, 0.5845], ["C", 0.5043, 0.8361, 0.584], ["C", 0.4982, 0.3359, 0.5845], ["C", 0.6647, 0.6646, 0.5851], ["C", 0.8351, 0.005, 0.5846], ["C", 0.6694, 0.1698, 0.5858], ["C", 0.8321, 0.5002, 0.5837], ["C", 0.9972, 0.8347, 0.5832], ["C", 0.0021, 0.3369, 0.5836], ["Si", 0.1667, 0.6662, 0.5427], ["Si", 0.3334, 0.0004, 0.5421], ["Si", 0.1666, 0.1666, 0.5425], ["Si", 0.3343, 0.5023, 0.543], ["Si", 0.5006, 0.833, 0.5426], ["Si", 0.4999, 0.3345, 0.5431], ["Si", 0.6658, 0.6653, 0.5434], ["Si", 0.8338, 0.0011, 0.543], ["Si", 0.6678, 0.1676, 0.5433], ["Si", 0.8328, 0.4999, 0.5429], ["Si", 0.9988, 0.8333, 0.5425], ["Si", 0.9999, 0.3336, 0.5427], ["C", 0.1667, 0.5, 0.529], ["C", 0.3333, 0.8333, 0.529], ["C", 0.1667, 1.0, 0.529], ["C", 0.3333, 0.3333, 0.529], ["C", 0.5, 0.6667, 0.529], ["C", 0.5, 0.1667, 0.529], ["C", 0.6667, 0.5, 0.529], ["C", 0.8333, 0.8333, 0.529], ["C", 0.6667, 1.0, 0.529], ["C", 0.8333, 0.3333, 0.529], ["C", 0.0, 0.6667, 0.529], ["C", 0.0, 0.1667, 0.529], ["Si", 0.1667, 0.5, 0.4877], ["Si", 0.3333, 0.8333, 0.4877], ["Si", 0.1667, 1.0, 0.4877], ["Si", 0.3333, 0.3333, 0.4877], ["Si", 0.5, 0.6667, 0.4877], ["Si", 0.5, 0.1667, 0.4877], ["Si", 0.6667, 0.5, 0.4877], ["Si", 0.8333, 0.8333, 0.4877], ["Si", 0.6667, 1.0, 0.4877], ["Si", 0.8333, 0.3333, 0.4877], ["Si", 0.0, 0.6667, 0.4877], ["Si", 0.0, 0.1667, 0.4877], ["C", 0.1667, 0.6667, 0.474], ["C", 0.3333, 0.0, 0.474], ["C", 0.1667, 0.1667, 0.474], ["C", 0.3333, 0.5, 0.474], ["C", 0.5, 0.8333, 0.474], ["C", 0.5, 0.3333, 0.474], ["C", 0.6667, 0.6667, 0.474], ["C", 0.8333, 0.0, 0.474], ["C", 0.6667, 0.1667, 0.474], ["C", 0.8333, 0.5, 0.474], ["C", 0.0, 0.8333, 0.474], ["C", 0.0, 0.3333, 0.474], ["Si", 0.1667, 0.6667, 0.4328], ["Si", 0.3333, 0.0, 0.4328], ["Si", 0.1667, 0.1667, 0.4328], ["Si", 0.3333, 0.5, 0.4328], ["Si", 0.5, 0.8333, 0.4328], ["Si", 0.5, 0.3333, 0.4328], ["Si", 0.6667, 0.6667, 0.4328], ["Si", 0.8333, 0.0, 0.4328], ["Si", 0.6667, 0.1667, 0.4328], ["Si", 0.8333, 0.5, 0.4328], ["Si", 0.0, 0.8333, 0.4328], ["Si", 0.0, 0.3333, 0.4328], ["C", 1.0, 0.5, 0.4192], ["C", 0.1667, 0.8333, 0.4192], ["C", 0.0, 0.0, 0.4192], ["C", 0.1667, 0.3333, 0.4192], ["C", 0.3333, 0.6667, 0.4192], ["C", 0.3333, 0.1667, 0.4192], ["C", 0.5, 0.5, 0.4192], ["C", 0.6667, 0.8333, 0.4192], ["C", 0.5, 1.0, 0.4192], ["C", 0.6667, 0.3333, 0.4192], ["C", 0.8333, 0.6667, 0.4192], ["C", 0.8333, 0.1667, 0.4192], ["Si", 1.0, 0.5, 0.3779], ["Si", 0.1667, 0.8333, 0.3779], ["Si", 0.0, 0.0, 0.3779], ["Si", 0.1667, 0.3333, 0.3779], ["Si", 0.3333, 0.6667, 0.3779], ["Si", 0.3333, 0.1667, 0.3779], ["Si", 0.5, 0.5, 0.3779], ["Si", 0.6667, 0.8333, 0.3779], ["Si", 0.5, 1.0, 0.3779], ["Si", 0.6667, 0.3333, 0.3779], ["Si", 0.8333, 0.6667, 0.3779], ["Si", 0.8333, 0.1667, 0.3779], ["C", 0.1667, 0.6667, 0.3642], ["C", 0.3333, 0.0, 0.3642], ["C", 0.1667, 0.1667, 0.3642], ["C", 0.3333, 0.5, 0.3642], ["C", 0.5, 0.8333, 0.3642], ["C", 0.5, 0.3333, 0.3642], ["C", 0.6667, 0.6667, 0.3642], ["C", 0.8333, 0.0, 0.3642], ["C", 0.6667, 0.1667, 0.3642], ["C", 0.8333, 0.5, 0.3642], ["C", 0.0, 0.8333, 0.3642], ["C", 0.0, 0.3333, 0.3642], ["H", 0.1667, 0.6667, 0.3408], ["H", 0.3333, 0.0, 0.3408], ["H", 0.1667, 0.1667, 0.3408], ["H", 0.3333, 0.5, 0.3408], ["H", 0.5, 0.8333, 0.3408], ["H", 0.5, 0.3333, 0.3408], ["H", 0.6667, 0.6667, 0.3408], ["H", 0.8333, 0.0, 0.3408], ["H", 0.6667, 0.1667, 0.3408], ["H", 0.8333, 0.5, 0.3408], ["H", 0.0, 0.8333, 0.3408], ["H", 0.0, 0.3333, 0.3408], ["Si", 0.9977, 0.4969, 0.9987], ["Si", 0.1669, 0.8348, 0.001], ["Si", 0.0009, 0.003, 0.0], ["Si", 0.1724, 0.3341, 0.0012], ["Si", 0.3326, 0.666, 0.0005], ["Si", 0.3319, 0.1628, 0.9996], ["Si", 0.5022, 0.5032, 0.0001], ["Si", 0.6667, 0.8314, 0.0007], ["Si", 0.5006, 0.9996, 0.0001], ["Si", 0.6685, 0.3341, 0.9992], ["Si", 0.8358, 0.6649, 0.9986], ["Si", 0.8362, 0.1677, 0.9997], ["C", 0.1645, 0.6654, 0.0131], ["C", 0.3344, 0.9997, 0.0141], ["C", 0.1682, 0.1658, 0.0141], ["C", 0.3361, 0.5017, 0.0144], ["C", 0.5002, 0.8329, 0.0136], ["C", 0.4998, 0.3328, 0.0123], ["C", 0.6699, 0.6663, 0.0134], ["C", 0.8336, 0.0005, 0.0137], ["C", 0.6686, 0.1675, 0.0129], ["C", 0.8338, 0.4989, 0.0134], ["C", 0.9995, 0.8345, 0.0131], ["C", 0.0031, 0.334, 0.0129], ["Si", 0.1657, 0.6659, 0.0546], ["Si", 0.3334, 0.0, 0.055], ["Si", 0.167, 0.1662, 0.055], ["Si", 0.3341, 0.5004, 0.0552], ["Si", 0.4999, 0.8332, 0.0548], ["Si", 0.4998, 0.3331, 0.0543], ["Si", 0.6675, 0.6664, 0.0547], ["Si", 0.8334, 0.0002, 0.0548], ["Si", 0.6671, 0.1669, 0.0545], ["Si", 0.8334, 0.4997, 0.0545], ["Si", 0.9993, 0.8333, 0.0546], ["Si", 0.0004, 0.3336, 0.0546], ["C", 0.1667, 0.5, 0.0685], ["C", 0.3333, 0.8333, 0.0685], ["C", 0.1667, 1.0, 0.0685], ["C", 0.3333, 0.3333, 0.0685], ["C", 0.5, 0.6667, 0.0685], ["C", 0.5, 0.1667, 0.0685], ["C", 0.6667, 0.5, 0.0685], ["C", 0.8333, 0.8333, 0.0685], ["C", 0.6667, 1.0, 0.0685], ["C", 0.8333, 0.3333, 0.0685], ["C", 0.0, 0.6667, 0.0685], ["C", 0.0, 0.1667, 0.0685], ["Si", 0.1667, 0.5, 0.1098], ["Si", 0.3333, 0.8333, 0.1098], ["Si", 0.1667, 1.0, 0.1098], ["Si", 0.3333, 0.3333, 0.1098], ["Si", 0.5, 0.6667, 0.1098], ["Si", 0.5, 0.1667, 0.1098], ["Si", 0.6667, 0.5, 0.1098], ["Si", 0.8333, 0.8333, 0.1098], ["Si", 0.6667, 1.0, 0.1098], ["Si", 0.8333, 0.3333, 0.1098], ["Si", 0.0, 0.6667, 0.1098], ["Si", 0.0, 0.1667, 0.1098], ["C", 0.1667, 0.6667, 0.1236], ["C", 0.3333, 0.0, 0.1236], ["C", 0.1667, 0.1667, 0.1236], ["C", 0.3333, 0.5, 0.1236], ["C", 0.5, 0.8333, 0.1236], ["C", 0.5, 0.3333, 0.1236], ["C", 0.6667, 0.6667, 0.1236], ["C", 0.8333, 0.0, 0.1236], ["C", 0.6667, 0.1667, 0.1236], ["C", 0.8333, 0.5, 0.1236], ["C", 0.0, 0.8333, 0.1236], ["C", 0.0, 0.3333, 0.1236], ["Si", 0.1667, 0.6667, 0.1647], ["Si", 0.3333, 0.0, 0.1647], ["Si", 0.1667, 0.1667, 0.1647], ["Si", 0.3333, 0.5, 0.1647], ["Si", 0.5, 0.8333, 0.1647], ["Si", 0.5, 0.3333, 0.1647], ["Si", 0.6667, 0.6667, 0.1647], ["Si", 0.8333, 0.0, 0.1647], ["Si", 0.6667, 0.1667, 0.1647], ["Si", 0.8333, 0.5, 0.1647], ["Si", 0.0, 0.8333, 0.1647], ["Si", 0.0, 0.3333, 0.1647], ["C", 1.0, 0.5, 0.1783], ["C", 0.1667, 0.8333, 0.1783], ["C", 0.0, 0.0, 0.1783], ["C", 0.1667, 0.3333, 0.1783], ["C", 0.3333, 0.6667, 0.1783], ["C", 0.3333, 0.1667, 0.1783], ["C", 0.5, 0.5, 0.1783], ["C", 0.6667, 0.8333, 0.1783], ["C", 0.5, 1.0, 0.1783], ["C", 0.6667, 0.3333, 0.1783], ["C", 0.8333, 0.6667, 0.1783], ["C", 0.8333, 0.1667, 0.1783], ["Si", 1.0, 0.5, 0.2196], ["Si", 0.1667, 0.8333, 0.2196], ["Si", 0.0, 0.0, 0.2196], ["Si", 0.1667, 0.3333, 0.2196], ["Si", 0.3333, 0.6667, 0.2196], ["Si", 0.3333, 0.1667, 0.2196], ["Si", 0.5, 0.5, 0.2196], ["Si", 0.6667, 0.8333, 0.2196], ["Si", 0.5, 1.0, 0.2196], ["Si", 0.6667, 0.3333, 0.2196], ["Si", 0.8333, 0.6667, 0.2196], ["Si", 0.8333, 0.1667, 0.2196], ["C", 0.1667, 0.6667, 0.2333], ["C", 0.3333, 0.0, 0.2333], ["C", 0.1667, 0.1667, 0.2333], ["C", 0.3333, 0.5, 0.2333], ["C", 0.5, 0.8333, 0.2333], ["C", 0.5, 0.3333, 0.2333], ["C", 0.6667, 0.6667, 0.2333], ["C", 0.8333, 0.0, 0.2333], ["C", 0.6667, 0.1667, 0.2333], ["C", 0.8333, 0.5, 0.2333], ["C", 0.0, 0.8333, 0.2333], ["C", 0.0, 0.3333, 0.2333], ["H", 0.1667, 0.6667, 0.2567], ["H", 0.3333, 0.0, 0.2567], ["H", 0.1667, 0.1667, 0.2567], ["H", 0.3333, 0.5, 0.2567], ["H", 0.5, 0.8333, 0.2567], ["H", 0.5, 0.3333, 0.2567], ["H", 0.6667, 0.6667, 0.2567], ["H", 0.8333, 0.0, 0.2567], ["H", 0.6667, 0.1667, 0.2567], ["H", 0.8333, 0.5, 0.2567], ["H", 0.0, 0.8333, 0.2567], ["H", 0.0, 0.3333, 0.2567], ["O", 0.1941, 0.3355, 0.9658], ["Zr", 0.1744, 0.1838, 0.9339], ["O", 0.6833, 0.8175, 0.7127], ["O", 0.8704, 0.0265, 0.853], ["O", 0.4668, 0.4847, 0.6365], ["O", 0.4292, 0.653, 0.9019], ["O", 0.9595, 0.8719, 0.6862], ["O", 0.6716, 0.8324, 0.9652], ["O", 0.5463, 0.8394, 0.8591], ["O", 0.2422, 0.0634, 0.9093], ["O", 0.6617, 0.4711, 0.6832], ["O", 0.6571, 0.311, 0.9089], ["Zr", 0.5923, 0.6738, 0.8715], ["Zr", 0.8068, 0.9777, 0.9379], ["O", 0.655, 0.1262, 0.8388], ["O", 0.9875, 0.7201, 0.7929], ["O", 0.144, 0.3207, 0.8469], ["O", 0.2289, 0.7725, 0.9169], ["P", 0.4257, 0.8614, 0.6553], ["Zr", 0.3747, 0.0399, 0.7141], ["O", 0.2045, 0.6176, 0.8622], ["Zr", 0.3345, 0.3472, 0.7394], ["O", 0.1473, 0.8785, 0.7203], ["Zr", 0.8824, 0.8213, 0.7727], ["O", 0.4899, 0.9991, 0.9647], ["O", 0.1322, 0.2877, 0.7472], ["Zr", 0.8538, 0.5762, 0.8669], ["Zr", 0.0749, 0.4154, 0.8746], ["P", 0.9126, 0.2452, 0.6679], ["O", 0.8602, 0.0992, 0.6843], ["O", 0.3463, 0.122, 0.8186], ["O", 0.1319, 0.0387, 0.8544], ["Zr", 0.7961, 0.324, 0.8141], ["O", 0.4485, 0.012, 0.8958], ["O", 0.3507, 0.7064, 0.6366], ["O", 0.6738, 0.7384, 0.7774], ["O", 0.9428, 0.755, 0.9067], ["O", 0.9852, 0.4902, 0.9623], ["O", 0.8734, 0.998, 0.7572], ["Zr", 0.4903, 0.3031, 0.6678], ["O", 0.0359, 0.9847, 0.7997], ["O", 0.7904, 0.7361, 0.8545], ["O", 0.3365, 0.9228, 0.8461], ["O", 0.8688, 0.1913, 0.6353], ["P", 0.3339, 0.6875, 0.7262], ["O", 0.1826, 0.6383, 0.7391], ["O", 0.3289, 0.1559, 0.6325], ["O", 0.9417, 0.5067, 0.9048], ["O", 0.427, 0.4275, 0.7814], ["O", 0.1527, 0.384, 0.9137], ["Zr", 0.7107, 0.0442, 0.8748], ["Zr", 0.4564, 0.6328, 0.795], ["O", 0.8433, 0.1698, 0.9635], ["Zr", 0.1129, 0.6269, 0.7798], ["O", 0.9817, 0.652, 0.6922], ["O", 0.4135, 0.6272, 0.7453], ["Zr", 0.0161, 0.6705, 0.9363], ["Zr", 0.5, 0.3485, 0.817], ["O", 0.368, 0.3927, 0.6939], ["O", 0.74, 0.8649, 0.8984], ["O", 0.1823, 0.3442, 0.6309], ["O", 0.529, 0.8692, 0.7894], ["Zr", 0.3425, 0.9773, 0.9359], ["O", 0.9896, 0.4999, 0.6329], ["Zr", 0.3354, 0.5208, 0.9362], ["O", 0.0095, 0.0072, 0.6332], ["Zr", 0.4764, 0.0126, 0.8084], ["O", 0.4592, 0.3086, 0.8598], ["Zr", 0.7588, 0.8884, 0.6739], ["Zr", 0.1547, 0.9818, 0.656], ["O", 0.9327, 0.4172, 0.7776], ["Zr", 0.5879, 0.4265, 0.9307], ["Zr", 0.6459, 0.898, 0.7486], ["O", 0.505, 0.513, 0.9639], ["O", 0.3186, 0.1437, 0.9633], ["O", 0.8313, 0.3191, 0.678], ["O", 0.8373, 0.6587, 0.6336], ["O", 0.0714, 0.3406, 0.677], ["O", 0.3213, 0.8835, 0.6742], ["O", 0.5365, 0.1729, 0.6912], ["O", 0.0317, 0.756, 0.8538], ["O", 0.0021, 0.0216, 0.964], ["Zr", 0.9217, 0.2154, 0.7584], ["O", 0.8482, 0.6585, 0.9629], ["O", 0.3262, 0.6543, 0.9651], ["Zr", 0.8382, 0.5085, 0.6611], ["O", 0.2783, 0.1178, 0.6868], ["O", 0.6544, 0.3427, 0.634], ["O", 0.5489, 0.8724, 0.6729], ["O", 0.3669, 0.1849, 0.7424], ["O", 0.8736, 0.2498, 0.8869], ["O", 0.1659, 0.8379, 0.9649], ["Zr", 0.3491, 0.1062, 0.8689], ["Zr", 0.9485, 0.9022, 0.8796], ["O", 0.5925, 0.2308, 0.7946], ["O", 0.3135, 0.6271, 0.6956], ["O", 0.9934, 0.0694, 0.9101], ["O", 0.4266, 0.8557, 0.7288], ["O", 0.3804, 0.3536, 0.9203], ["O", 0.252, 0.5865, 0.7986], ["O", 0.2679, 0.8577, 0.7912], ["O", 0.4873, 0.9837, 0.6319], ["O", 0.903, 0.1915, 0.8022], ["O", 0.6636, 0.5572, 0.8964], ["P", 0.9953, 0.7816, 0.7086], ["O", 0.6987, 0.0686, 0.9191], ["Zr", 0.2888, 0.4715, 0.6639], ["Zr", 0.812, 0.2959, 0.928], ["Zr", 0.1424, 0.8912, 0.82], ["O", 0.715, 0.11, 0.7464], ["O", 0.5031, 0.5659, 0.8324], ["O", 0.162, 0.839, 0.6305], ["O", 0.7137, 0.4571, 0.8296], ["Zr", 0.0299, 0.1389, 0.8265], ["O", 0.6725, 0.3383, 0.9631], ["Zr", 0.3522, 0.787, 0.8801], ["O", 0.6895, 0.8346, 0.633], ["O", 0.8888, 0.7337, 0.7342], ["O", 0.9312, 0.4487, 0.8458]]}, "definitions": "The barrier for holes is the channel's valence edge less the insulator's, and that for electrons is the insulator's conduction edge less the channel's. By our own rule, the glass's valence edge passes over one filled level for every 20 anions, which in oxides usually puts it 0.2 to 0.7 eV under the highest, and with nitrogen can put it further. Its conduction edge passes over up to as many empty levels that are spread over fewer than ten atoms.", "run_times": ["r²SCAN and HSE06 on the channel's crystal (8 atoms): 8 s on 16 vCPUs (Intel Xeon).", "melt, quench and vibrations of the glass with PET-MAD, 6 runs (107 atoms): 3,050 to 3,135 s each on 4 vCPUs (AMD EPYC).", "r²SCAN relaxation of the glass in the DFT code, 6 runs (107 atoms): 244 to 1,217 s each on 16 vCPUs (AMD EPYC, Intel Xeon).", "levels of the glass in the DFT code, once with HSE06 and twice with dielectric-dependent PBE0, 6 runs (107 atoms): 232 to 484 s each on 16 vCPUs (AMD EPYC, Intel Xeon).", "melt and quench of the insulator on the channel with PET-MAD, 10 runs (287 atoms): 834 to 2,010 s each on 16 vCPUs (AMD EPYC, Intel Xeon).", "r²SCAN relaxation of the stack in the DFT code, 10 runs (383 atoms): 207 to 511 s each on 16 vCPUs (AMD EPYC, Intel Xeon)."]}